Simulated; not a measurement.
{"formula": "Ge2SeS", "space_group": "Pmc2_1", "property": "point defect", "of": {"defect": "S on Ge's site", "site": ["Ge", "2b", 0.5, 0.3558, 0.2485]}, "method": {"name": "HSE06 supercell at one k-point, with the atoms held where r²SCAN+rVV10 left them after a search in PBEsol, and corrected for its size", "program": "VASP 6.6.1, with our DFT code for the band gap and the permittivities, and pydefect 0.10.1 for the correction", "known_error": "This sort of defect wasn't checked systematically, but donors' levels deeper than 0.1 eV were 0.3 eV from measured ones on average, and anion vacancies' 0.5 eV."}, "notes": ["Charges from +2 to −2 were calculated, in a supercell of 48 atoms whose images lie 9.7 Å apart. There, at one mean-value k-point, away from Γ, VASP relaxed 18 defect structures with PBEsol, and then, with r²SCAN+rVV10, the best at each charge that the defect held. A relaxation stops, often at its first step in the second functional, once it is predicted to gain under 4 meV more in the first or 8 meV in the second, and that gain is counted. One that runs out of steps may have up to 50 meV left. The size correction (after Kumagai and Oba) uses a static permittivity of 17 to 22 by axis. Of two sites it is on the one that is lowest at a charge of +2, by 0.06 eV in PBEsol. Its other charges were started only there, and on another site its levels may differ.", "Only the nearest neighbours are listed, so longer bonds may be left out.", "The remaining notes are on the crystal's structure and ground state.", "The gap in r²SCAN+rVV10 is typically 20 to 30% too narrow, by our tests."], "caution": "Some of these results are doubtful; see the notes after them.", "values": {"host_band_gap_eV": 1.55}, "structure": {"cell": {"a": 3.703, "b": 4.499, "c": 10.748}, "sites": [["Ge", "2a", 0, 0.1086, 0], ["Ge", "2b", 0.5, 0.3558, 0.2485], ["Se", "2a", 0, 0.2617, 0.7685], ["S", "2b", 0.5, 0.2392, 0.4682]], "relaxed_in": "r²SCAN+rVV10", "starting_structure": "a calculated one from the Materials Project"}, "ground_state": {"method": "r²SCAN+rVV10", "program": "our DFT code", "energy_above_hull_meV_per_atom": 31, "magnetic_order": "none"}, "notes_on_the_results": {"notes": ["VASP then ran HSE06 on four of the defect's structures and on the perfect cell, with the atoms held. Those are the states that were stable in r²SCAN or might become so, and the hybrid hasn't tested any other charge. The valence-band top is the perfect cell's highest level, moved by r²SCAN's step from its k-point to the true top, and the gap of 1.6 eV is HSE06's by our DFT code.", "A carrier is widely spread in the hybrid. In so small a cell its exchange with itself and the size correction then make its level too deep, so that isn't settled.", "As the Fermi level rises through the gap, the defect's charge seems to go from +1 to 0, then −2. (+1/0) isn't settled, and came out 0.10 eV above the valence-band top and 1.45 eV below the conduction-band bottom. (0/−2) isn't settled: at a charge of −1, the search for a trapped hole found only one that has at most a quarter of its orbital on any one atom, and whose depth this method can't give. Such a carrier can still be a small polaron that one atom shares with its neighbours. By r²SCAN or r²SCAN+rVV10, with the self-interaction taken out, most that we examined had over two thirds of their orbital on seven atoms. Whatever that state's energy, the charges 0 and −2 cross 0.81 eV above the valence-band top and 0.74 eV below the conduction-band bottom. The charge of 0 may not be stable at all, since the state at a charge of −1 may lie lower.", "Counting from the valence-band top, the study from r²SCAN+rVV10's energies, in the same gap, has (0/−2) unsettled at 0.66 eV.", "At a charge of +1, with one unpaired electron and 48% of the atoms' spin on one Se and one Ge, it has 1 S at 2.06 Å and 1 Se at 2.23 Å, where Ge had 1 S at 2.42 Å and 2 Se at 2.54 Å (of which 1 Se is now 3.05 Å away), and lies 0.6 Å off the site. At a charge of 0, it has 1 S at 2.07 Å and 1 Se at 2.24 Å, where Ge had 1 S at 2.42 Å and 2 Se at 2.54 Å (of which 1 Se is now 3.20 Å away), and lies 0.6 Å off the site. At a charge of −2, it has 1 S at 2.08 Å and 1 Ge at 2.36 Å, where Ge had 1 S at 2.42 Å and 2 Se at 2.54 Å (of which 2 Se are now 3.08 to 3.22 Å away), and lies 0.5 Å off the site, and one Ge atom has moved 1.1 Å towards the defect's site.", "At a charge of +1 a carrier has a wide orbital, which in so small a cell gains up to 0.12 eV too much by exchange with itself, so it may be bound that much less.", "At a charge of −1 at least one starting structure didn't settle, or rearranged the whole cell, and is left out."]}, "run_times": {"this_property": ["Our DFT code, r²SCAN single point, 2 runs (8 atoms): 10 s (60 k-points) and 10 s (210 k-points) on 4 vCPUs (Intel Xeon 6975P-C).", "Our DFT code, r²SCAN single point with band energies, 5 runs (8 atoms): from 6 s (60 k-points, bands at 10 k-points) to 17 s (60 k-points, bands at 84 k-points) on 4 vCPUs, summing to 50 s.", "Our DFT code, HSE06 single point with band energies (8 atoms, 96 k-points, bands at 4 k-points): 69 s on 16 vCPUs (AMD EPYC).", "Our DFT code, r²SCAN DFPT Γ-point phonons, permittivity and Born charges with their ground state (8 atoms, 120 k-points, 360-point k-mesh for the density and further k-points of its own for the field's response): 1.8 min on 16 vCPUs (AMD EPYC).", "pydefect, finite-size charge corrections, 23 runs: 2 to 4 s each on 4 vCPUs, summing to 69 s.", "Its runs, timed or not, include those on the perfect crystal, and the semilocal search for the defect's structures."]}}